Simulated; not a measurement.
{"formula": "ZnTaO3F", "space_group": "P-1", "property": "point defect", "of": {"defect": "Ti on Ta's site"}, "method": {"name": "r²SCAN supercell at one k-point, searched from several starting structures in PBEsol, corrected for its size, and set against HSE06's band edges", "program": "VASP 6.6.1, with our DFT code for the band edges and the permittivity, and pydefect 0.10.1 for the correction", "known_error": "Twenty-four acceptors' levels were 0.26 eV from measured ones on average, and mostly too deep; formation energies were 0.5 eV off for Schottky and Frenkel pairs, nearly all in halides, and a like calculation of neutral oxygen vacancies was 0.8 eV off."}, "notes": ["Charges from +3 to −2 were calculated, in a supercell of 72 atoms whose images lie 9.9 Å apart. There, at one mean-value k-point, away from Γ, VASP relaxed 18 defect structures with PBEsol, and then, with r²SCAN, the best at each charge that the defect held. A relaxation stops, often at its first step in the second functional, once it is predicted to gain under 4 meV more in the first or 8 meV in the second, and that gain is counted. One that runs out of steps may have up to 50 meV left. The size correction (after Kumagai and Oba) uses a static permittivity of 8.0 to 17.6 by axis.", "The band edges are HSE06's, by our DFT code, 6.0 eV apart. Aligned by the mean electrostatic potential, HSE06's valence-band top lies 0.87 eV below r²SCAN's, and its conduction-band bottom 0.38 eV above r²SCAN's, whose gap is 4.72 eV with the supercell's settings. These values leave out spin–orbit coupling, which narrows the ground state's gap by 0.02 eV. Unless it is said below, a deep level stays put while those edges move, so its depth changes by that edge's shift.", "Only the nearest neighbours are listed, so longer bonds may be left out.", "The remaining notes are on the crystal's structure and ground state.", "In a wide-gap oxide of Ti, V, Nb, Ta, Mo or W, the gap in r²SCAN is typically 0 to 15% below the measured edge of absorption, by our tests."], "caution": "Some of these results are doubtful; see the notes after them.", "structure": {"cell": {"a": 3.788, "b": 6.655, "c": 6.503, "alpha": 69.05, "beta": 88.51, "gamma": 87.3}, "sites": [["Zn", "2i", 0.1253, 0.3488, 0.2076], ["Ta", "2i", 0.2494, 0.1603, 0.7856], ["O", "2i", 0.212, 0.384, 0.9021], ["O", "2i", 0.2431, 0.3097, 0.4955], ["O", "2i", 0.2504, 0.9191, 0.1417], ["F", "2i", 0.2679, 0.8665, 0.739]], "relaxed_in": "r²SCAN", "starting_structure": "a calculated one from the Open Quantum Materials Database"}, "values": {"stable_charges": null, "transition_levels": null, "formation_energy_with_fermi_level_at_valence_band_top_eV": null, "formation_energy_with_fermi_level_in_mid_gap_eV": null}, "ground_state": {"method": "r²SCAN", "program": "our DFT code", "energy_above_hull_meV_per_atom": 33, "magnetic_order": "none"}, "notes_on_the_results": {"notes": ["The defect's levels aren't settled, since at a charge of +2 the whole cell rearranged. Started from the same rearrangement, the perfect supercell gains nothing that matters in PBEsol, so the rearrangement is the defect's own, and reaches too far for this cell.", "The study goes on without counting those runs of the defect, so none of the numbers below is settled. As the Fermi level rises through the gap, the defect's charge goes from +2 to 0, then −1, then −2. (+2/0) lies 1.30 eV above the valence-band top and 4.67 eV below the conduction-band bottom. It takes more than one electron at once (negative U), and there the charge +1 lies 0.18 eV higher. (0/−1) lies 1.44 eV above the valence-band top and 4.53 eV below the conduction-band bottom: its hole traps itself on a single O (one with 1 Ti and 2 Zn neighbours). That comes from the closed shell's own orbital, counted from the band edge, which avoids the self-interaction that spreads such a carrier. This level moves with that edge, so HSE06's shift is no part of its depth. (−1/−2) lies 5.79 eV above the valence-band top and 0.19 eV below the conduction-band bottom.", "At a charge of −1, it has 4 O at 1.71 to 2.00 Å and 1 F at 2.08 Å, where Ta had 4 O at 1.79 to 1.99 Å and 1 F at 2.08 Å. At a charge of −2, with one unpaired electron and 71% of the atoms' spin on one Ti, it has 4 O at 1.76 to 2.05 Å and 1 F at 2.11 Å, where Ta had 4 O at 1.79 to 1.99 Å and 1 F at 2.08 Å. At a charge of +2, with one unpaired electron and 92% of the atoms' spin on two O, it has 4 O at 1.79 to 2.08 Å and 1 F at 1.93 Å, where Ta had 4 O at 1.79 to 1.99 Å and 1 F at 2.08 Å (of which 1 O is now 2.31 Å away), and lies 0.3 Å off the site, and one F atom has moved 1.8 Å off its site, and two O have formed a bond of 1.33 Å. At a charge of 0 the defect has the trapped hole. 73% of its orbital is on one O, with 7% on another O nearby. The first O's bond to Ti, of 1.87 Å, lengthens by 0.21 Å, and its 2 bonds to Zn, of 1.91 to 1.99 Å, lengthen by between 0.01 and 0.12 Å.", "Formation energy, not settled: 0.28 eV with the Fermi level in mid-gap (−0.78 eV at the valence-band top and −2.89 eV at the conduction-band bottom), under the conditions of growth that favour the defect most, with chemical potentials, counted from the elements at 0 K, of −7.81 eV for Ti and −8.16 eV for Ta, in equilibrium with O₂ gas at 1000 K and 1 bar, solid ZnF₂ from the Materials Project, solid ZnTa₂O₆ from the Materials Project, solid TaO₂F from our own calculations and solid Zn₂Ti₃O₈ from the Materials Project. Where the energy is below zero, the defect would form until it had moved the Fermi level. These energies put the crystal 33 meV per atom above its competing phases of other formulas, so it is taken as level with them, which narrows the chemical potentials' range or fixes them.", "At a charge of 0 the defect can capture an electron from the conduction-band bottom, which frees 4.53 eV. Its luminescence isn't settled, since its levels aren't, so these numbers are only for information. The atoms then move, by 3.6 amu^½ Å in mass-weighted distance, and give 1.31 eV to phonons, so the emission peaks at 3.22 eV. Of that relaxation, 0.39 eV is the correction for the cell's size, mostly for the ions' polarisation beyond it. The motion and its forces are only those within the cell. By the forces that set off that motion, the phonons' mean energy is 52 meV, and so the Huang–Rhys factor is 25. That makes the band 0.62 eV wide at half its height in the cold, and 0.70 eV at 300 K. The two states' parabolas cross 2.0 eV up, which is the classical barrier to capture without light. Any error in HSE06's gap passes into these energies.", "At a charge of +2 at least one starting structure didn't settle, or rearranged the whole cell, and is left out. Where Ti has a partly filled d or f shell, its levels are less sure, since r²SCAN misplaces such a shell. That near the conduction-band bottom, and at so high a charge, (−1/−2) may not lie in the gap at all, given the error of the correction for the cell's size.", "These further numbers aren't settled. Another state at a charge of +2 isn't counted, since the whole cell rearranged. If it is counted, then by r²SCAN's own states, at +3, +2, +1, 0, −1 and −2, without the trapped one, (+2/−1) lies 1.41 eV above the valence-band top."]}, "run_times": {"this_property": ["Our DFT code, r²SCAN single point (12 atoms, 54 k-points): 10 s on 4 vCPUs (AMD EPYC).", "Our DFT code, HSE06 single point with band energies (12 atoms, 45 k-points, bands at 8 k-points): 94 s on 16 vCPUs (AMD EPYC).", "Our DFT code, r²SCAN single point with band energies (12 atoms, 128 k-points, bands at 4 k-points): 14 s on 4 vCPUs (AMD EPYC).", "Our DFT code, r²SCAN DFPT Γ-point phonons, permittivity and Born charges with their ground state (12 atoms, 54 k-points, further k-points of its own for the field's response): 24 s on 16 vCPUs (AMD EPYC).", "pydefect, finite-size charge corrections, 30 runs: 2 to 4 s each on 4 vCPUs, summing to 79 s.", "Its runs, timed or not, include those on the perfect crystal, and any on an element, but not those behind its hull of competing phases."]}}